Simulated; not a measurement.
{"series": "A molecule parts over two of the surface's atoms (the etchant: HX; the proton's relay: none; the surface: bare monoclinic ZrO₂(-111); the earlier steps: 1 × HX on one O; the atoms to which its halves are drawn: Zr and OH)", "what_changes": "the halogen X", "about": "These values are gathered from the members' own records, and the series may have further members that aren't given here. A pair of members is compared in the methods that have both. The methods disagree on it if two put it in opposite orders, each by more than any stated margin, and it's otherwise too close to tell if one is within that margin. Signs are counted likewise. A percentage is null where the mean size is within the margin. Agreement between methods doesn't show that they're right.", "quantities": [{"quantity": "the barrier from the lowest earlier minimum on the surface to the saddle, in eV", "methods_and_checks": ["Plane-wave PAW DFT on slabs in the DFT code, with no zero-point terms. A learned potential proposed the structures, r²SCAN+rVV10 converged them, and any other method is a single point on those. This sort of step hasn't been checked against measurements. Where 17 saddles from the same search were set against experiments, mostly for small molecules on silicon and metals, r²SCAN+rVV10's energy from the gas was off by 0.38 eV on average (70% of their mean size), and too low in 16. RPBE has no dispersion term, so can put a state that dispersion binds, as it does a large adsorbed molecule, far too high. The methods' agreement is therefore also counted without it."], "members": [{"member": "F", "note": "A path with no barrier was found."}, {"member": "Cl", "note": "Its own record lists a doubt. It counts from the gas bound at another site. DFT also found a path with no barrier, whose end or products lie higher. It counts from an adsorbed form off the path, and 0.33 eV of it in r²SCAN+rVV10 is only the rise from there to the path's start.", "r²SCAN+rVV10": 0.34, "HSE06-D3(BJ)": 0.33, "rev-vdW-DF2": 0.33, "RPBE": 0.28, "ωB97M-V": 0.27}, {"member": "Br", "note": "Its own record lists a doubt. It counts from the gas bound at another site. DFT also found a path with no barrier, whose end or products lie higher. It counts from an adsorbed form off the path, and 0.29 eV of it in r²SCAN+rVV10 is only the rise from there to the path's start.", "r²SCAN+rVV10": 0.35, "HSE06-D3(BJ)": 0.36, "rev-vdW-DF2": 0.34, "RPBE": 0.29, "ωB97M-V": 0.27}], "agreement": {"margin": 0.03, "all methods but RPBE": {"on_each_member's_sign": {"agree": 2, "disagree": 0}, "on_each_pair's_order": {"agree": 0, "disagree": 0, "too_close_to_tell": 1}}, "all methods": {"on_each_member's_sign": {"agree": 2, "disagree": 0}, "on_each_pair's_order": {"agree": 0, "disagree": 0, "too_close_to_tell": 1}}, "HSE06-D3(BJ) against r²SCAN+rVV10": {"on_each_member's_sign": {"agree": 2, "disagree": 0}, "on_each_pair's_order": {"agree": 0, "disagree": 0, "too_close_to_tell": 1}, "mean_difference": 0.0, "mean_absolute_difference_as_percent_of_the_mean_size": 2.9, "mean_absolute_difference_in_changes_between_members_as_percent_of_their_mean_size": null}, "rev-vdW-DF2 against r²SCAN+rVV10": {"on_each_member's_sign": {"agree": 2, "disagree": 0}, "on_each_pair's_order": {"agree": 0, "disagree": 0, "too_close_to_tell": 1}, "mean_difference": -0.01, "mean_absolute_difference_as_percent_of_the_mean_size": 2.9, "mean_absolute_difference_in_changes_between_members_as_percent_of_their_mean_size": null}, "ωB97M-V against r²SCAN+rVV10": {"on_each_member's_sign": {"agree": 2, "disagree": 0}, "on_each_pair's_order": {"agree": 0, "disagree": 0, "too_close_to_tell": 1}, "mean_difference": -0.075, "mean_absolute_difference_as_percent_of_the_mean_size": 21.7, "mean_absolute_difference_in_changes_between_members_as_percent_of_their_mean_size": null}, "RPBE against r²SCAN+rVV10": {"on_each_member's_sign": {"agree": 2, "disagree": 0}, "on_each_pair's_order": {"agree": 0, "disagree": 0, "too_close_to_tell": 1}, "mean_difference": -0.06, "mean_absolute_difference_as_percent_of_the_mean_size": 17.4, "mean_absolute_difference_in_changes_between_members_as_percent_of_their_mean_size": null}}}, {"quantity": "the largest rise on the whole way from the reactants to the products, any desorption included, in eV", "methods_and_checks": ["Plane-wave PAW DFT on slabs in the DFT code, with no zero-point terms. A learned potential proposed the structures, r²SCAN+rVV10 converged them, and any other method is a single point on those. This sort of step hasn't been checked against measurements. Where 17 saddles from the same search were set against experiments, mostly for small molecules on silicon and metals, r²SCAN+rVV10's energy from the gas was off by 0.38 eV on average (70% of their mean size), and too low in 16. RPBE has no dispersion term, so can put a state that dispersion binds, as it does a large adsorbed molecule, far too high. The methods' agreement is therefore also counted without it."], "members": [{"member": "F", "note": "A path with no barrier was found. The rise from the adsorbed complex is unknown."}, {"member": "Cl", "note": "Its own record lists a doubt. DFT also found a path with no barrier, whose end or products lie higher. Once what leaves is taken away, Cl109 moves by 1.9 Å and bonds to Zr98. No path with both motions was calculated, and one may rise higher.", "r²SCAN+rVV10": 0.65, "HSE06-D3(BJ)": 0.62, "rev-vdW-DF2": 0.56, "RPBE": 0.28, "ωB97M-V": 0.55}, {"member": "Br", "note": "Its own record lists a doubt. DFT also found a path with no barrier, whose end or products lie higher. Once what leaves is taken away, Br111 moves by 2.6 Å and bonds to Zr82. No path with both motions was calculated, and one may rise higher.", "r²SCAN+rVV10": 0.54, "HSE06-D3(BJ)": 0.43, "rev-vdW-DF2": 0.42, "RPBE": 0.29, "ωB97M-V": 0.47}], "agreement": {"margin": 0.03, "all methods but RPBE": {"on_each_member's_sign": {"agree": 2, "disagree": 0}, "on_each_pair's_order": {"agree": 1, "disagree": 0}}, "all methods": {"on_each_member's_sign": {"agree": 2, "disagree": 0}, "on_each_pair's_order": {"agree": 0, "disagree": 0, "too_close_to_tell": 1}}, "HSE06-D3(BJ) against r²SCAN+rVV10": {"on_each_member's_sign": {"agree": 2, "disagree": 0}, "on_each_pair's_order": {"agree": 1, "disagree": 0}, "mean_difference": -0.07, "mean_absolute_difference_as_percent_of_the_mean_size": 11.8, "mean_absolute_difference_in_changes_between_members_as_percent_of_their_mean_size": 72.7}, "rev-vdW-DF2 against r²SCAN+rVV10": {"on_each_member's_sign": {"agree": 2, "disagree": 0}, "on_each_pair's_order": {"agree": 1, "disagree": 0}, "mean_difference": -0.105, "mean_absolute_difference_as_percent_of_the_mean_size": 17.6, "mean_absolute_difference_in_changes_between_members_as_percent_of_their_mean_size": 27.3}, "ωB97M-V against r²SCAN+rVV10": {"on_each_member's_sign": {"agree": 2, "disagree": 0}, "on_each_pair's_order": {"agree": 1, "disagree": 0}, "mean_difference": -0.085, "mean_absolute_difference_as_percent_of_the_mean_size": 14.3, "mean_absolute_difference_in_changes_between_members_as_percent_of_their_mean_size": 27.3}, "RPBE against r²SCAN+rVV10": {"on_each_member's_sign": {"agree": 2, "disagree": 0}, "on_each_pair's_order": {"agree": 0, "disagree": 0, "too_close_to_tell": 1}, "mean_difference": -0.31, "mean_absolute_difference_as_percent_of_the_mean_size": 52.1, "mean_absolute_difference_in_changes_between_members_as_percent_of_their_mean_size": 109.1}}}, {"quantity": "the saddle's energy from the gas, in eV", "methods_and_checks": ["Plane-wave PAW DFT on slabs in the DFT code, with no zero-point terms. A learned potential proposed the structures, r²SCAN+rVV10 converged them, and any other method is a single point on those. This sort of step hasn't been checked against measurements. Where 17 saddles from the same search were set against experiments, mostly for small molecules on silicon and metals, r²SCAN+rVV10's energy from the gas was off by 0.38 eV on average (70% of their mean size), and too low in 16. RPBE has no dispersion term, so can put a state that dispersion binds, as it does a large adsorbed molecule, far too high. The methods' agreement is therefore also counted without it."], "members": [{"member": "F", "note": "A path with no barrier was found."}, {"member": "Cl", "note": "Its own record lists a doubt. DFT also found a path with no barrier, whose end or products lie higher. ", "r²SCAN+rVV10": -0.44, "HSE06-D3(BJ)": -0.44, "rev-vdW-DF2": -0.35, "RPBE": 0.08, "ωB97M-V": -0.39}, {"member": "Br", "note": "Its own record lists a doubt. DFT also found a path with no barrier, whose end or products lie higher. ", "r²SCAN+rVV10": -0.38, "HSE06-D3(BJ)": -0.42, "rev-vdW-DF2": -0.3, "RPBE": 0.11, "ωB97M-V": -0.31}], "agreement": {"margin": 0.03, "all methods but RPBE": {"on_each_member's_sign": {"agree": 2, "disagree": 0}, "on_each_pair's_order": {"agree": 0, "disagree": 0, "too_close_to_tell": 1}}, "all methods": {"on_each_member's_sign": {"agree": 0, "disagree": 2}, "on_each_pair's_order": {"agree": 0, "disagree": 0, "too_close_to_tell": 1}}, "HSE06-D3(BJ) against r²SCAN+rVV10": {"on_each_member's_sign": {"agree": 2, "disagree": 0}, "on_each_pair's_order": {"agree": 0, "disagree": 0, "too_close_to_tell": 1}, "mean_difference": -0.02, "mean_absolute_difference_as_percent_of_the_mean_size": 4.9, "mean_absolute_difference_in_changes_between_members_as_percent_of_their_mean_size": 66.7}, "rev-vdW-DF2 against r²SCAN+rVV10": {"on_each_member's_sign": {"agree": 2, "disagree": 0}, "on_each_pair's_order": {"agree": 1, "disagree": 0}, "mean_difference": 0.085, "mean_absolute_difference_as_percent_of_the_mean_size": 20.7, "mean_absolute_difference_in_changes_between_members_as_percent_of_their_mean_size": 16.7}, "ωB97M-V against r²SCAN+rVV10": {"on_each_member's_sign": {"agree": 2, "disagree": 0}, "on_each_pair's_order": {"agree": 1, "disagree": 0}, "mean_difference": 0.06, "mean_absolute_difference_as_percent_of_the_mean_size": 14.6, "mean_absolute_difference_in_changes_between_members_as_percent_of_their_mean_size": 33.3}, "RPBE against r²SCAN+rVV10": {"on_each_member's_sign": {"agree": 0, "disagree": 2}, "on_each_pair's_order": {"agree": 0, "disagree": 0, "too_close_to_tell": 1}, "mean_difference": 0.505, "mean_absolute_difference_as_percent_of_the_mean_size": 123.2, "mean_absolute_difference_in_changes_between_members_as_percent_of_their_mean_size": 50.0}}}, {"quantity": "the adsorption energy, in eV", "methods_and_checks": ["Plane-wave PAW DFT on slabs in the DFT code, with no zero-point terms. A learned potential proposed the structures, r²SCAN+rVV10 converged them, and any other method is a single point on those. This sort of step hasn't been checked against measurements. Where 17 saddles from the same search were set against experiments, mostly for small molecules on silicon and metals, r²SCAN+rVV10's energy from the gas was off by 0.38 eV on average (70% of their mean size), and too low in 16. RPBE has no dispersion term, so can put a state that dispersion binds, as it does a large adsorbed molecule, far too high. The methods' agreement is therefore also counted without it."], "members": [{"member": "F", "note": "Its own record lists a doubt. ", "r²SCAN+rVV10": -1.24, "HSE06-D3(BJ)": -1.11, "rev-vdW-DF2": -1.08, "RPBE": -0.63, "ωB97M-V": -1.18}, {"member": "Cl", "note": "Its own record lists a doubt. ", "r²SCAN+rVV10": -0.78, "HSE06-D3(BJ)": -0.77, "rev-vdW-DF2": -0.69, "RPBE": -0.2, "ωB97M-V": -0.66}, {"member": "Br", "note": "Its own record lists a doubt. ", "r²SCAN+rVV10": -0.73, "HSE06-D3(BJ)": -0.78, "rev-vdW-DF2": -0.64, "RPBE": -0.18, "ωB97M-V": -0.58}], "agreement": {"margin": 0.03, "all methods but RPBE": {"on_each_member's_sign": {"agree": 3, "disagree": 0}, "on_each_pair's_order": {"agree": 2, "disagree": 0, "too_close_to_tell": 1}}, "all methods": {"on_each_member's_sign": {"agree": 3, "disagree": 0}, "on_each_pair's_order": {"agree": 2, "disagree": 0, "too_close_to_tell": 1}}, "HSE06-D3(BJ) against r²SCAN+rVV10": {"on_each_member's_sign": {"agree": 3, "disagree": 0}, "on_each_pair's_order": {"agree": 2, "disagree": 0, "too_close_to_tell": 1}, "mean_difference": 0.03, "mean_absolute_difference_as_percent_of_the_mean_size": 6.9, "mean_absolute_difference_in_changes_between_members_as_percent_of_their_mean_size": 35.3}, "rev-vdW-DF2 against r²SCAN+rVV10": {"on_each_member's_sign": {"agree": 3, "disagree": 0}, "on_each_pair's_order": {"agree": 3, "disagree": 0}, "mean_difference": 0.113, "mean_absolute_difference_as_percent_of_the_mean_size": 12.4, "mean_absolute_difference_in_changes_between_members_as_percent_of_their_mean_size": 13.7}, "ωB97M-V against r²SCAN+rVV10": {"on_each_member's_sign": {"agree": 3, "disagree": 0}, "on_each_pair's_order": {"agree": 3, "disagree": 0}, "mean_difference": 0.11, "mean_absolute_difference_as_percent_of_the_mean_size": 12.0, "mean_absolute_difference_in_changes_between_members_as_percent_of_their_mean_size": 17.6}, "RPBE against r²SCAN+rVV10": {"on_each_member's_sign": {"agree": 3, "disagree": 0}, "on_each_pair's_order": {"agree": 2, "disagree": 0, "too_close_to_tell": 1}, "mean_difference": 0.58, "mean_absolute_difference_as_percent_of_the_mean_size": 63.3, "mean_absolute_difference_in_changes_between_members_as_percent_of_their_mean_size": 11.8}}}, {"quantity": "the reaction energy, in eV", "methods_and_checks": ["Plane-wave PAW DFT on slabs in the DFT code, with no zero-point terms. A learned potential proposed the structures, r²SCAN+rVV10 converged them, and any other method is a single point on those. This sort of step hasn't been checked against measurements. Where 17 saddles from the same search were set against experiments, mostly for small molecules on silicon and metals, r²SCAN+rVV10's energy from the gas was off by 0.38 eV on average (70% of their mean size), and too low in 16. RPBE has no dispersion term, so can put a state that dispersion binds, as it does a large adsorbed molecule, far too high. The methods' agreement is therefore also counted without it."], "members": [{"member": "F", "note": "Its own record lists a doubt. It's to the lowest product found. The path's own is -0.46 eV in r²SCAN+rVV10, from a higher form of the surface. The lowest product also has Zr84–F109 and Zr89–F109 formed, and Zr88–F109 parted, compared with the higher form of the surface. This value counts from a form of the surface 0.07 eV below the prepared one in r²SCAN+rVV10.", "r²SCAN+rVV10": -0.49, "HSE06-D3(BJ)": -0.42, "rev-vdW-DF2": -0.46, "RPBE": -0.55, "ωB97M-V": -0.46}, {"member": "Cl", "note": "Its own record lists a doubt. It's to the lowest product found. The path's own is -0.31 eV in r²SCAN+rVV10, from a higher form of the surface. The lowest product also has Zr82–Cl109 and Zr99–Cl109 formed, and Zr88–Cl109 parted, compared with the higher form of the surface. This value counts from a form of the surface 0.09 eV below the prepared one in r²SCAN+rVV10. ", "r²SCAN+rVV10": -0.29, "HSE06-D3(BJ)": -0.43, "rev-vdW-DF2": -0.25, "RPBE": -0.2, "ωB97M-V": -0.29}, {"member": "Br", "note": "Its own record lists a doubt. It's to the lowest product found. The path's own is -0.33 eV in r²SCAN+rVV10, from a higher form of the surface. The lowest product also has Zr82–Br109 and Zr99–Br109 formed, and Zr88–Br109 and Zr98–Br109 parted, compared with the higher form of the surface. This value counts from a form of the surface 0.10 eV below the prepared one in r²SCAN+rVV10. ", "r²SCAN+rVV10": -0.29, "HSE06-D3(BJ)": -0.5, "rev-vdW-DF2": -0.23, "RPBE": -0.15, "ωB97M-V": -0.29}], "agreement": {"margin": 0.03, "all methods but RPBE": {"on_each_member's_sign": {"agree": 3, "disagree": 0}, "on_each_pair's_order": {"agree": 0, "disagree": 1, "too_close_to_tell": 2}}, "all methods": {"on_each_member's_sign": {"agree": 3, "disagree": 0}, "on_each_pair's_order": {"agree": 0, "disagree": 2, "too_close_to_tell": 1}}, "HSE06-D3(BJ) against r²SCAN+rVV10": {"on_each_member's_sign": {"agree": 3, "disagree": 0}, "on_each_pair's_order": {"agree": 0, "disagree": 1, "too_close_to_tell": 2}, "mean_difference": -0.0933, "mean_absolute_difference_as_percent_of_the_mean_size": 39.3, "mean_absolute_difference_in_changes_between_members_as_percent_of_their_mean_size": 140.0}, "rev-vdW-DF2 against r²SCAN+rVV10": {"on_each_member's_sign": {"agree": 3, "disagree": 0}, "on_each_pair's_order": {"agree": 2, "disagree": 0, "too_close_to_tell": 1}, "mean_difference": 0.0433, "mean_absolute_difference_as_percent_of_the_mean_size": 12.1, "mean_absolute_difference_in_changes_between_members_as_percent_of_their_mean_size": 15.0}, "ωB97M-V against r²SCAN+rVV10": {"on_each_member's_sign": {"agree": 3, "disagree": 0}, "on_each_pair's_order": {"agree": 2, "disagree": 0, "too_close_to_tell": 1}, "mean_difference": 0.01, "mean_absolute_difference_as_percent_of_the_mean_size": 2.8, "mean_absolute_difference_in_changes_between_members_as_percent_of_their_mean_size": 15.0}, "RPBE against r²SCAN+rVV10": {"on_each_member's_sign": {"agree": 3, "disagree": 0}, "on_each_pair's_order": {"agree": 2, "disagree": 0, "too_close_to_tell": 1}, "mean_difference": 0.0567, "mean_absolute_difference_as_percent_of_the_mean_size": 27.1, "mean_absolute_difference_in_changes_between_members_as_percent_of_their_mean_size": 100.0}}}]}